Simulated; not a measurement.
{"formula": "TlBr3", "space_group": "C2/m", "property": "band gap", "method": {"name": "HSE06, without phonons or spin–orbit coupling, but for the values that name the coupling", "program": "dft", "known_error": "In our tests on 150 semiconductors to which it gave 1 to 4 eV, HSE06 missed the measured gap by 0.3 eV on average, and was up to about 1 eV too narrow in ionic ones."}, "notes": ["HSE06's band edges were sought on its k-mesh, at points where the ground state's bands lie at or near their edges, and where its own levels pointed to a narrower gap. So a place that symmetry doesn't fix is usually taken from those bands, and is only rough.", "The change that spin–orbit coupling makes to the gap is from HSE06 made self-consistent with it.", "In our tests on 16 gaps under 4 eV, HSE06 with the coupling was 0.2 eV narrower than measured on average, and it can be 1 eV narrower in an ionic crystal.", "Coordinates of k are in the reciprocal axes of the conventional cell."], "caution": "The crystal's structure or ground state is in some doubt; see the notes after the results.", "structure": {"cell": {"a": 6.866, "b": 11.893, "c": 6.697, "beta": 109.42}, "sites": [["Tl", "4g", 0, 0.1665, 0], ["Br", "4i", 0.2384, 0, 0.2556], ["Br", "8j", 0.2475, 0.1707, 0.7484]], "relaxed_in": "r²SCAN+rVV10", "starting_structure": "a calculated one from the Alexandria database"}, "values": {"band_gap_eV": 2.37, "gap_type": "indirect", "valence_top_at": "near k = (0.5, 0.5, −0.17)", "conduction_bottom_at": "Γ", "least_direct_gap_eV": 2.44, "least_direct_gap_at": "Γ", "band_gap_with_spin_orbit_eV": 2.25, "least_direct_gap_with_spin_orbit_eV": 2.34}, "ground_state": {"method": "r²SCAN+rVV10", "program": "dft", "energy_above_hull_meV_per_atom": 0, "band_gap_eV": 1.72, "band_gap_with_spin_orbit_eV": 1.68, "magnetic_order": "none"}, "notes_on_the_results": {"notes": ["The remaining notes are on the crystal's structure and ground state.", "Learned potentials relaxed some other structures of this formula and put them higher, and DFT didn't calculate them, so one may still be lower."]}, "run_times": {"this_property": ["HSE06 single point with band energies, 2 runs (8 atoms): 11 s (20 k-points, bands at 2 k-points) and 15 s (36 k-points, bands at 5 k-points) on 16 vCPUs (Intel Xeon).", "HSE06+SOC single point with band energies (8 atoms, 20 k-points, bands at 2 k-points): 64 s on 16 vCPUs (Intel Xeon).", "Together these used 24 vCPU-minutes."]}}